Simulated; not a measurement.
{"formula": "NiSb2O4", "space_group": "P4_2/mbc", "property": "phonon spectrum", "method": {"name": "harmonic phonons by finite displacements in r²SCAN+U", "program": "The DFT code for the forces and phonopy 4.13 for the interpolation, with our own scripts for the force constants and sums", "known_error": "In our tests of r²SCAN on magnetic insulators, mostly with a U, the highest optical frequency at Γ, without any longitudinal shift, was typically 1% from the measured one and at worst 35% (17 crystals), and the entropy, which lacks the spins' part, up to 22% too low (4)."}, "notes": ["The force constants are from frozen waves at 6 distinct wavevectors, on a superlattice that is at least 11 Å across.", "The LO–TO splitting is from Born charges and ε∞ found by perturbation theory with PBEsol+U, on the crystal as relaxed in PBEsol+U, with a U of 6.2 eV on Ni, so the longitudinal modes and the highest frequency are less sure than the rest.", "The sums over the modes are given whether or not the crystal survives to each temperature, and leave out anharmonicity, thermal expansion and the spins' part.", "An instability between the calculated wavevectors could be missed, as could a weak one to a uniform strain.", "The Debye temperature is that of a Debye spectrum with the same mean frequency, and can lie far from the usual one, which rests on the sound waves.", "The dispersion's lines are in the reciprocal axes of the conventional cell, and run from Γ up to the wave that doubles the primitive cell. A point with * is interpolated, which is least sure for the lowest branches, and can make a real mode imaginary. At ζ = 0 the longitudinal modes have their shift for that direction.", "The values leave out spin–orbit coupling.", "The remaining notes are on the crystal's structure and ground state.", "In our tests on oxides of divalent Mn or Ni, the gap in r²SCAN with a U was mostly too narrow, by up to 1.8 eV.", "r²SCAN+U can choose the wrong magnetic order, or give one to a crystal that really has none."], "structure": {"cell": {"a": 8.436, "c": 5.948}, "sites": [["Ni", "4d", 0, 0.5, 0.25], ["Sb", "8h", 0.1645, 0.1725, 0], ["O", "8g", 0.1767, 0.6767, 0.25], ["O", "8h", 0.1367, 0.4011, 0]], "relaxed_in": "r²SCAN+U (U = 2.4 eV on Ni)", "starting_structure": "a measured one from the Crystallography Open Database"}, "values": {"has_imaginary_modes": false, "highest_frequency_cm-1": 740, "optical_frequencies_at_gamma_cm-1": [53, 53, 58, 65, 85, 95, 95, 99, 99, 100, 107, 114, 123, 126, 126, 126, 134, 148, 148, 148, 153, 153, 168, 168, 174, 183, 183, 185, 199, 199, 211, 211, 237, 237, 237, 237, 242, 253, 269, 269, 302, 305, 325, 325, 336, 336, 344, 345, 345, 368, 380, 382, 384, 390, 411, 411, 447, 473, 486, 486, 491, 491, 493, 527, 532, 574, 574, 576, 577, 597, 603, 603, 625, 627, 627, 676, 692, 704, 704, 718, 740], "frequencies_at_zone_boundary_cm-1": {"M": [26, 26, 39, 39, 57, 57, 58, 58, 85, 85, 106, 106, 114, 114, 119, 119, 124, 124, 127, 127, 131, 131, 155, 155, 168, 168, 174, 174, 191, 191, 199, 199, 209, 209, 215, 215, 215, 215, 239, 239, 266, 266, 287, 287, 325, 325, 336, 336, 341, 341, 363, 363, 365, 365, 383, 383, 409, 409, 412, 412, 486, 486, 495, 495, 515, 515, 525, 525, 575, 575, 575, 575, 597, 597, 606, 606, 661, 661, 703, 703, 705, 705, 722, 722], "X": [37, 37, 50, 50, 57, 57, 68, 68, 76, 76, 103, 103, 105, 105, 115, 115, 130, 130, 135, 135, 151, 151, 151, 151, 154, 154, 162, 162, 185, 185, 199, 199, 210, 210, 223, 223, 233, 233, 234, 234, 266, 266, 286, 286, 325, 325, 327, 327, 343, 343, 355, 355, 379, 379, 383, 383, 393, 393, 432, 432, 478, 478, 486, 486, 517, 517, 530, 530, 574, 574, 576, 576, 598, 598, 615, 615, 644, 644, 696, 696, 708, 708, 731, 731], "Z": [45, 45, 70, 70, 76, 76, 85, 85, 85, 85, 95, 95, 107, 107, 117, 117, 118, 118, 132, 132, 154, 154, 168, 168, 171, 171, 186, 186, 202, 202, 208, 208, 217, 217, 218, 218, 229, 229, 238, 238, 242, 242, 250, 250, 319, 319, 338, 338, 338, 338, 373, 373, 377, 377, 383, 383, 385, 385, 441, 441, 478, 478, 481, 481, 493, 493, 524, 524, 581, 581, 606, 606, 608, 608, 653, 653, 653, 653, 692, 692, 697, 697, 718, 718], "R": [52, 52, 58, 58, 70, 70, 75, 75, 93, 93, 96, 96, 106, 106, 107, 107, 131, 131, 139, 139, 165, 165, 166, 166, 169, 169, 184, 184, 195, 195, 197, 197, 205, 205, 221, 221, 236, 236, 242, 242, 248, 248, 248, 248, 325, 325, 333, 333, 356, 356, 361, 361, 375, 375, 378, 378, 410, 410, 410, 410, 478, 478, 485, 485, 511, 511, 514, 514, 588, 588, 590, 590, 618, 618, 633, 633, 672, 672, 685, 685, 708, 708, 710, 710], "A": [60, 60, 60, 60, 60, 60, 60, 60, 92, 92, 92, 92, 116, 116, 116, 116, 133, 133, 133, 133, 155, 155, 155, 155, 181, 181, 181, 181, 199, 199, 199, 199, 220, 220, 220, 220, 234, 234, 234, 234, 247, 247, 247, 247, 343, 343, 343, 343, 346, 346, 346, 346, 381, 381, 381, 381, 404, 404, 404, 404, 488, 488, 488, 488, 510, 510, 510, 510, 589, 589, 589, 589, 619, 619, 619, 619, 695, 695, 695, 695, 698, 698, 698, 698]}, "dispersion_cm-1": {"(ζ, 0, 0)": {"ζ = 0": [0, 0, 0, 53, 53, 58, 65, 85, 95, 98, 99, 100, 102, 107, 114, 123, 126, 126, 126, 134, 148, 148, 148, 153, 153, 168, 169, 175, 183, 183, 185, 199, 199, 211, 211, 237, 237, 237, 237, 242, 253, 269, 269, 302, 305, 325, 325, 336, 344, 344, 345, 367, 368, 380, 382, 384, 390, 411, 411, 447, 473, 486, 486, 491, 493, 526, 527, 532, 574, 574, 575, 577, 597, 603, 604, 625, 627, 676, 676, 692, 704, 716, 718, 740], "ζ = 1/4*": [20, 27, 34, 50, 55, 58, 63, 77, 87, 92, 100, 102, 102, 108, 113, 118, 127, 129, 132, 137, 146, 147, 148, 152, 156, 158, 161, 177, 183, 189, 191, 193, 200, 216, 218, 228, 235, 236, 236, 238, 259, 269, 275, 297, 312, 325, 325, 338, 340, 345, 346, 365, 371, 382, 383, 384, 387, 405, 417, 445, 477, 478, 484, 490, 505, 525, 527, 532, 574, 574, 575, 576, 596, 601, 607, 622, 632, 660, 689, 697, 701, 716, 721, 738], "ζ = 1/2": [37, 37, 50, 50, 57, 57, 68, 68, 76, 76, 103, 103, 105, 105, 115, 115, 130, 130, 135, 135, 151, 151, 151, 151, 154, 154, 162, 162, 185, 185, 199, 199, 210, 210, 223, 223, 233, 233, 234, 234, 266, 266, 286, 286, 325, 325, 327, 327, 343, 343, 355, 355, 379, 379, 383, 383, 393, 393, 432, 432, 478, 478, 486, 486, 517, 517, 530, 530, 574, 574, 576, 576, 598, 598, 615, 615, 644, 644, 696, 696, 708, 708, 731, 731]}, "(ζ, ζ, 0)": {"ζ = 0": [0, 0, 0, 53, 53, 58, 65, 85, 95, 98, 99, 100, 102, 107, 114, 123, 126, 126, 126, 134, 148, 148, 148, 153, 153, 168, 169, 175, 183, 183, 185, 199, 199, 211, 211, 237, 237, 237, 237, 242, 253, 269, 269, 302, 305, 325, 325, 336, 344, 344, 345, 367, 368, 380, 382, 384, 390, 411, 411, 447, 473, 486, 486, 491, 493, 526, 527, 532, 574, 574, 575, 577, 597, 603, 604, 625, 627, 676, 676, 692, 704, 716, 718, 740], "ζ = 1/4*": [10, 27, 47, 55, 56, 58, 61, 71, 72, 92, 101, 106, 108, 109, 111, 120, 121, 129, 129, 136, 142, 146, 146, 154, 154, 161, 176, 177, 180, 181, 192, 203, 203, 211, 222, 223, 229, 232, 233, 238, 261, 268, 280, 294, 317, 325, 325, 338, 338, 347, 356, 361, 366, 382, 383, 383, 387, 410, 411, 440, 477, 482, 486, 494, 509, 523, 525, 531, 574, 574, 575, 576, 596, 601, 606, 613, 645, 661, 695, 697, 704, 712, 720, 735], "ζ = 1/2": [26, 26, 39, 39, 57, 57, 58, 58, 85, 85, 106, 106, 114, 114, 119, 119, 124, 124, 127, 127, 131, 131, 155, 155, 168, 168, 174, 174, 191, 191, 199, 199, 209, 209, 215, 215, 215, 215, 239, 239, 266, 266, 287, 287, 325, 325, 336, 336, 341, 341, 363, 363, 365, 365, 383, 383, 409, 409, 412, 412, 486, 486, 495, 495, 515, 515, 525, 525, 575, 575, 575, 575, 597, 597, 606, 606, 661, 661, 703, 703, 705, 705, 722, 722]}, "(0, 0, ζ)": {"ζ = 0": [0, 0, 0, 53, 53, 58, 65, 85, 95, 95, 99, 99, 107, 114, 116, 123, 126, 126, 126, 134, 148, 148, 148, 153, 153, 168, 168, 175, 183, 185, 185, 199, 199, 211, 211, 237, 237, 237, 237, 242, 253, 269, 269, 302, 305, 325, 325, 336, 336, 344, 345, 345, 368, 380, 384, 390, 411, 411, 413, 447, 473, 486, 486, 491, 491, 493, 527, 532, 574, 574, 575, 597, 603, 603, 625, 627, 627, 676, 688, 692, 704, 704, 718, 740], "ζ = 1/4*": [27, 27, 61, 65, 65, 68, 74, 88, 89, 89, 95, 95, 102, 112, 119, 124, 128, 129, 129, 133, 133, 152, 162, 166, 166, 178, 179, 179, 179, 184, 192, 200, 202, 213, 213, 231, 231, 236, 240, 240, 246, 260, 260, 284, 309, 334, 334, 335, 339, 339, 348, 348, 371, 379, 385, 390, 403, 403, 423, 448, 474, 484, 484, 487, 492, 492, 525, 528, 578, 578, 590, 605, 605, 605, 634, 638, 638, 669, 692, 695, 699, 699, 716, 731], "ζ = 1/2": [45, 45, 70, 70, 76, 76, 85, 85, 85, 85, 95, 95, 107, 107, 117, 117, 118, 118, 132, 132, 154, 154, 168, 168, 171, 171, 186, 186, 202, 202, 208, 208, 217, 217, 218, 218, 229, 229, 238, 238, 242, 242, 250, 250, 319, 319, 338, 338, 338, 338, 373, 373, 377, 377, 383, 383, 385, 385, 441, 441, 478, 478, 481, 481, 493, 493, 524, 524, 581, 581, 606, 606, 608, 608, 653, 653, 653, 653, 692, 692, 697, 697, 718, 718]}}, "density_of_states": {"bin_width_cm-1": 40, "percent_of_modes": [1, 8, 9, 9, 10, 9, 5, 1, 9, 7, 3, 2, 7, 2, 5, 4, 2, 6, 1]}, "mean_frequency_cm-1": 321, "mean_frequency_by_element_cm-1": {"Ni": 224, "Sb": 164, "O": 424}, "debye_temperature_of_the_mean_frequency_K": 616, "widest_gap_cm-1": 42, "branch_groups": [{"branches": 60, "range_cm-1": [0, 448], "kinetic_energy_percent": {"O": 43, "Sb": 38, "Ni": 20}}, {"branches": 8, "range_cm-1": [473, 532], "kinetic_energy_percent": {"O": 93}}, {"branches": 16, "range_cm-1": [574, 740], "kinetic_energy_percent": {"O": 93}}], "zero_point_energy_meV_per_atom": 59.7, "vibrational_free_energy_meV_per_atom": {"50 K": 59, "100 K": 57, "200 K": 45, "298 K": 24, "600 K": -75, "1000 K": -262}, "vibrational_entropy_J_per_K_mol_atoms": {"50 K": 2.4, "100 K": 7.2, "200 K": 16.1, "298 K": 23.3, "600 K": 38.6, "1000 K": 50.8}, "isochoric_heat_capacity_J_per_K_mol_atoms": {"50 K": 4.4, "100 K": 9.6, "200 K": 16.3, "298 K": 19.8, "600 K": 23.4, "1000 K": 24.3}, "isochoric_specific_heat_at_298_K_J_per_g_K": 0.379, "mean_on_site_force_constant_N_per_m": {"Ni": 200, "Sb": 328, "O": 203}, "rms_displacement_along_one_axis_at_298_K_Å": {"Ni": 0.09, "Sb": 0.099, "O": 0.113}, "rms_displacement_along_one_axis_at_0_K_Å": {"Ni": 0.041, "Sb": 0.037, "O": 0.06}, "rms_displacement_by_axis_at_298_K_Å": {"Ni": {"c": 0.075, "perpendicular to c": 0.097}, "Sb": {"c": 0.096, "perpendicular to c": 0.1}, "O": {"c": 0.09, "perpendicular to c": 0.124}}}, "ground_state": {"method": "r²SCAN+U", "program": "dft", "energy_above_hull_meV_per_atom": 0, "magnetic_order": "antiferromagnetic"}, "notes_on_the_results": {"notes": ["The optical frequencies at Γ are without the shift of the longitudinal modes, which takes none above the highest.", "The zone's boundary is listed only where a wave doubles the cell. The softest mode there has 60% of its kinetic energy on Sb, 23% on Ni and 17% on O, and moves the atoms mostly perpendicular to c. Ni moves furthest.", "The forces are those of its calculated antiferromagnetic order at 0 K."]}, "run_times": {"this_property": ["r²SCAN+U single point, 58 runs (spin-polarised): from 23 s (28 atoms, 64 k-points) to 6.5 min (56 atoms, 32 k-points) on 16 vCPUs, summing to 1.8 h.", "PBEsol+U single point (28 atoms, 24 k-points, spin-polarised): 25 s on 4 vCPUs (AMD EPYC).", "PBEsol+U single point (28 atoms, 175 k-points, spin-polarised): 30 s on 16 vCPUs (AMD EPYC).", "PBEsol+U relaxation (28 atoms, 24 k-points, spin-polarised, 6 steps): 18 s on 16 vCPUs (AMD EPYC).", "PBEsol+U single point with band energies, 2 runs (28 atoms, 175 k-points, spin-polarised): 35 s (bands at 33 k-points) and 50 s (bands at 80 k-points) on 16 vCPUs (AMD EPYC).", "PBEsol+U DFPT permittivity and Born charges with their ground state (28 atoms, 54 k-points, 96-point k-mesh for the field's response in a reduced basis, spin-polarised): 5.5 min on one H100 GPU.", "phonopy, phonon spectrum and thermal properties from given force constants (28 atoms): 3 s on 4 vCPUs (AMD EPYC).", "phonopy, phonon density of states from given force constants (28 atoms): 2 s on 4 vCPUs (AMD EPYC).", "phonopy, phonon dispersion from given force constants (28 atoms): 2 s on 4 vCPUs (AMD EPYC).", "Together these used 30 vCPU-hours and 5.5 min of an H100."]}}